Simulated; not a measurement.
{"formula": "Sc5Ni4In", "space_group": "P4/mmm", "property": "optical response and colour of a metal", "method": {"name": "r²SCAN", "program": "dft", "known_error": "In our tests on 21 metals, its reflectance near 633 nm missed the measured one by 4 percentage points in the median, but by 19 to 28 in copper, TiN and AuAl₂, and in an earlier test by 38 in VN."}, "notes": ["The spectrum is that of independent particles, without local fields or spin–orbit coupling. The free electrons' damping isn't calculated, but taken as 0.1 eV. The transitions between bands are smeared by 0.1 eV, and their lifetimes, which would smooth peaks and dips, are left out.", "A reflectance is a flat surface's at normal incidence, and the colour is that of its mirror reflection in daylight. They and ε are means over polarisations. The film is free-standing and has that mean ε, and the sunlight is AM1.5G. The sphere is far smaller than the wavelength, and a value for a range is a mean over photon energy. The dip is the lowest clear local minimum from 390 to 750 nm, and its place is only rough.", "The lowest plasmon is taken as the first energy at which ε₁ rises through zero with an ε₂ under 2, or under 5 if that zero is sharp. The strongest peak of energy loss can lie far higher. Over 8 eV ε₁ often grazes zero, so the plasmon can be many eV wide, and another zero could have counted. Its energy hasn't been tested against measurement."], "structure": {"cell": {"a": 3.156, "c": 17.006}, "sites": [["Sc", "1a", 0, 0, 0], ["Sc", "2g", 0, 0, 0.1843], ["Sc", "2g", 0, 0, 0.3677], ["Ni", "2h", 0.5, 0.5, 0.0911], ["Ni", "2h", 0.5, 0.5, 0.276], ["In", "1d", 0.5, 0.5, 0.5]], "relaxed_in": "r²SCAN", "starting_structure": "a calculated one from the Alexandria database"}, "values": {"unscreened_plasma_energy_of_free_electrons_eV": 5.07, "least_unscreened_plasma_energy_over_polarisations_eV": 3.45, "polarisation_of_plasmon_and_onset": "across c", "lowest_plasmon_eV": 13.2, "interband_onset_eV": null, "reflectance_percent": {"450 nm": 38, "550 nm": 37, "633 nm": 37, "650 nm": 38}, "permittivity_at_633_nm": {"ε1": 1.3, "ε2": 8.4}, "dip_in_reflectance": {"wavelength_nm": 610, "reflectance_percent": 36}, "interband_ε2": {"0.5 eV": 49, "0.75 eV": 22, "1 eV": 16, "1.25 eV": 12, "1.5 eV": 8.3, "2 eV": 8.2, "3 eV": 14, "5 eV": 9.9}, "colour_CIELAB": {"L*": 67, "a*": 0, "b*": -2, "C*": 2}, "sunlight_absorbed_by_an_opaque_piece_percent": 43, "daylight_through_a_10_nm_film_percent": 41, "width_of_hyperbolic_range_eV": 0.0, "absorption_of_a_small_sphere_in_water_um2_per_um3": {"400 to 700 nm": 17, "700 to 1350 nm": 10}, "mean_interband_ε2_from_800_to_2500_nm": 18}, "ground_state": {"method": "r²SCAN", "program": "dft", "energy_above_hull_meV_per_atom": 13, "magnetic_order": "none"}, "notes_on_the_results": {"notes": ["The free electrons' plasma energy is 5.07 eV (5.7 across c and 3.5 along c). The plasmon is given for light polarised across c, where the crystal conducts best. That polarisation's ε₁ first rises through zero at 1.83 eV, but with an ε₂ of 7.7 that is too damped to count as a plasmon. The lowest zero that is sharp, or has little loss, is the plasmon at 13.20 eV.", "Up to 8 eV, the mean ε₂ of the transitions between bands has local peaks of 15 at 3.1 eV and 4.2 at 6.9 eV. For light polarised across c, the ε₂ of the transitions between bands is already over 1 at 0.3 eV, the lowest energy that is looked at, so no onset is given. A clear window, in which it stays under 1 just above the plasmon, is looked for only where the plasmon lies under 5 eV.", "At 633 nm, by axis, ε is 2.1 + 7.9i across c and −0.38 + 9.4i along c. Depending on the polarisation, it reflects 34% across c and 42% along c, a contrast of 8 points.", "Between 0.5 and 5 eV, a small sphere of it in water absorbs with its most prominent peak at 1.68 eV, where its cross-section for each volume is 22 μm² per μm³ and ε is −2.7 + 7.7i for the polarisation that absorbs most. By 5 eV that cross-section has risen further, to 54. The sphere's plasmon needs ε₁ near −3.5 and a small ε₂.", "From 4.39 eV to 4.63 eV, ε₁ is negative for one polarisation and positive for another, and that is the widest of several such stretches. But to count as hyperbolic it has to be larger in size than ε₂ in both, and no such range is 0.05 eV wide. Within that stretch it comes nearest at 4.48 eV, where ε is −2.2 + 13i across c and 0.86 + 11i along c."]}, "run_times": {"this_property": ["r²SCAN single point with independent-particle optics (10 atoms, 392 k-points, 170 bands, k·p interpolation between the k-points): 2.1 min on 4 vCPUs (AMD EPYC)."]}}